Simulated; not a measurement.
{"formula": "IrPtSb4", "space_group": "P2_1/c", "property": "orbital make-up of the electronic states", "method": {"name": "r²SCAN, with Löwdin's projections of the states", "program": "our DFT code", "known_error": "In our tests on 61 crystals, our DFT code and VASP agreed within 0.05 eV on a centre and 1 point on a share nine times in ten, but another choice of orbitals often changes a share by 10 to 60% of itself, and typically moves a centre by 0.1 eV, or by 0.3 for an early metal's d and 0.7 for a metal's p."}, "notes": ["Our DFT code projects the states on free atoms' orbitals, made orthogonal by Löwdin's method, and our own script averages over energy, so counts and shares are approximate.", "A shell's centre is the mean energy of the middle 80% of its filled states, over all its element's atoms, and its marks are the means around their 10% and 90% points. Its count includes its share of the bonds, so a formally empty shell has one too.", "Energies are from the Fermi level, and states are counted down to −12 eV, or −17 for Sb 5s and Sb 5p. A shell may have gaps between its marks, so its centre is a mean and needn't be a level. Weight in a distant band can pull a mark far out, and the centre too.", "Densities of states are of both spins, and are converged to about 5%, except beside narrow peaks and in dips. Those at the Fermi level are averaged over about 0.1 eV, so beside a steep edge they take in its tail.", "The rest of the states lies in shells that aren't named, such as most elements' outer s, or in no orbital, as between the atoms. Most metals' empty p shells aren't projected on, so their neighbours' counts and shares take in part of that weight.", "These states are calculated without spin–orbit coupling, which would split Ir 5d, Pt 5d and Sb 5p."], "structure": {"cell": {"a": 6.469, "b": 6.48, "c": 6.479, "beta": 90.68}, "sites": [["Ir", "2a", 0, 0, 0], ["Pt", "2d", 0.5, 0, 0.5], ["Sb", "4e", 0.1199, 0.1284, 0.6305], ["Sb", "4e", 0.3702, 0.6246, 0.6214]], "relaxed_in": "r²SCAN", "starting_structure": "a calculated one from the Alexandria database"}, "values": {"filled_shells": {"Ir 5d": {"electrons_per_atom": 8.2, "centre_eV": -2.53, "lower_mark_eV": -4.9, "upper_mark_eV": -1.0}, "Pt 5d": {"electrons_per_atom": 9.0, "centre_eV": -3.53, "lower_mark_eV": -5.3, "upper_mark_eV": -2.0}, "Sb 5s": {"electrons_per_atom": 1.7, "centre_eV": -9.14, "lower_mark_eV": -11.3, "upper_mark_eV": -3.8}, "Sb 5p": {"electrons_per_atom": 3.2, "centre_eV": -3.07, "lower_mark_eV": -6.8, "upper_mark_eV": -0.4}}, "states_at_the_fermi_level_per_eV_per_atom": 0.58, "mean_states_per_eV_per_atom_in_ranges_from_the_fermi_level": {"−1.5 to 0 eV": 0.73, "−0.3 to 0 eV": 0.71, "0 to 0.3 eV": 0.37, "0 to 1.5 eV": 0.17}, "shares_at_the_fermi_level_percent": {"Sb 5p": 73, "Ir 5d": 13, "Sb 5s": 3, "Pt 5d": 3, "the rest": 7}, "states_at_the_fermi_level_per_eV_per_atom_of_its_element": {"Ir 5d": 0.44, "Pt 5d": 0.11, "Sb 5s": 0.029, "Sb 5p": 0.63}}, "ground_state": {"method": "r²SCAN", "program": "our DFT code", "energy_above_hull_meV_per_atom": 59, "magnetic_order": "none"}, "notes_on_the_results": {"notes": ["Within 1.5 eV of the Fermi level the density of states, per eV and atom and averaged over about 0.1 eV, is highest (1.02) at −0.95 eV. It stays above half of that from −1.48 to −0.73 eV. Unaveraged, it is under 0.002, as in a gap or a very light band, from about +0.63 to +0.93 eV."]}, "run_times": {"this_property": ["Our DFT code, r²SCAN single point with density of states (12 atoms, 6×6×6 k-mesh, 10×10×10 k-mesh for the density of states): 38 s on 16 vCPUs (AMD EPYC)."]}}